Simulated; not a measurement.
{"formula": "BaCaTe4", "space_group": "P4/nbm", "property": "refractive index and optical absorption", "method": {"name": "r²SCAN+rVV10 by independent particles, moved to HSE06's gap, without excitons, local fields, phonons or spin–orbit coupling", "program": "dft", "known_error": "In our tests on 54 crystals with direct gaps over 1.2 eV, it missed the refractive index measured below the gap by 3% on average, while Abbe numbers were about a quarter too high, and absorption near the edge was often only half the measured."}, "notes": ["Local fields, which are strong in a molecule or a molecular ion, would lower the index most along its bonds, and can halve the birefringence. If p, d or f levels of Te form a band edge, spin–orbit coupling mixes them, which can brighten a weak or forbidden transition, though not one that parity forbids, and can shrink the spread between polarisations."], "caution": "Some of these results are doubtful; see the notes after them.", "structure": {"origin_choice": 2, "cell": {"a": 7.005, "c": 8.461}, "sites": [["Ba", "2a", 0.25, 0.25, 0], ["Ca", "2b", 0.25, 0.25, 0.5], ["Te", "8m", 0.1091, 0.8909, 0.2734]], "relaxed_in": "r²SCAN+rVV10", "starting_structure": "a calculated one from the Alexandria database"}, "values": {"refractive_index_at_long_wavelengths": 2.94, "electronic_permittivity": 8.65, "refractive_index_at_589_nm": 3.8, "refractive_index_at_589_nm_by_polarisation": {"across c": 4.19, "along c": 2.88}, "birefringence_at_long_wavelengths": 0.691, "birefringence_at_589_nm": 1.309, "abbe_number": null, "onset_of_direct_absorption_at_1_per_μm_eV": 1.94, "onset_above_band_gap_eV": 1.09, "onset_of_direct_absorption_at_10_per_μm_eV": 2.16, "direct_absorption_at_589_nm_per_μm": 8.2, "efficiency_of_an_ideal_solar_cell_0.5_μm_thick_by_direct_absorption_percent": 8.3}, "ground_state": {"method": "r²SCAN+rVV10", "program": "dft", "energy_above_hull_meV_per_atom": 34, "magnetic_order": "none"}, "notes_on_the_results": {"notes": ["Every transition is moved up by 0.35 eV, which makes the least direct gap 1.55 eV, as in HSE06. The band gap in HSE06 is 0.85 eV, and without phonons nothing is absorbed between the two.", "The transition across r²SCAN+rVV10's least direct gap, at Γ, is forbidden or nearly so: its Kane energy 2|p|²/m is under 0.01 eV. The first transition at that point whose mean Kane energy is 1 eV or more lies 1.42 eV higher.", "Direct absorption that is under 1 per μm, but can still matter in a thick piece, begins at the least direct gap of 1.55 eV.", "Some polarisation reaches 1 per μm at 1.92 eV, and at 2.09 eV all of them do, a spread of 0.16 eV. By axis, it is first reached at 1.92 eV across c and 2.09 eV along c.", "Up to 9 eV, the mean ε₂, smoothed, has peaks of 6.6 at 2.4 eV, 13 at 3.3 eV and 9.6 at 6.0 eV.", "Light of 589 nm lies above the direct gap, so the index there is the real part of a complex one, which we haven't tested and which can change fast with the wavelength. The mean index doesn't rise from 656 nm to 486, where it is 3.56 and 3.35, so it has no Abbe number.", "Sunlight (AM1.5G) offers 52.3 mA/cm² above the band gap of 0.85 eV, of which a film 500 nm thick on a mirror, with no reflection at its front, absorbs 16.7 by direct transitions. With only the radiative loss of a perfect absorber with that gap, a film's efficiency would be 8.3%. With so indirect a gap a real film also absorbs with a phonon's help, as silicon does, and could be far more efficient.", "Spin–orbit coupling, which is left out, narrows the least direct gap by 0.07 eV, and may move the onsets by as much.", "The onsets share the error of HSE06's gap. In our tests on 27 semiconductors to which it gave under 1 eV, HSE06 missed the measured gap by 0.2 eV on average.", "The remaining notes are on the crystal's structure and ground state.", "In r²SCAN+rVV10, a gap as narrow as this crystal's is often half the real one, or less."]}, "run_times": {"this_property": ["HSE06 single point with band energies (12 atoms, 32 k-points, bands at 1 k-point): 62 s on 16 vCPUs (Intel Xeon).", "r²SCAN+rVV10 single point with independent-particle optics, 2 runs (12 atoms, 5×5×5 k-mesh): 30 s (1 k-point for the optics, 41 empty bands) and 8.1 min (91 empty bands) on 4 vCPUs (AMD EPYC).", "Together these used 51 vCPU-minutes."]}}